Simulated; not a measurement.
{"title": "Selective deposition: HfCl₄ [hafnium tetrachloride] on a layer of the inhibitor BuSH [butanethiol] on amorphous HfO₂ with 6.7 F per nm²", "layer": {"each_molecule_binds_by": "BuSH + F* → C₄H₉S* + HF", "molecules_in_the_full_cell": 5, "molecules_per_nm2": 4.2, "note": "The layer is taken as given here, whether or not it would form and last at a process's temperature."}, "notation": "A star marks what is bound to the surface, and an inhibitor's group is written as its formula in square brackets.", "series": [{"series": "Selective deposition: HfCl₄ [hafnium tetrachloride] on a layer of BuSH [butanethiol] on each surface", "what_changes": "the surface"}, {"series": "Selective deposition: each precursor on a layer of BuSH [butanethiol] on amorphous HfO₂ with 6.7 F per nm²", "what_changes": "the precursor"}, {"series": "Selective deposition: HfCl₄ [hafnium tetrachloride] on a layer of each inhibitor on amorphous HfO₂ with 6.7 F per nm²", "what_changes": "the inhibitor"}], "method": {"slab": "The slab was cut from a glass that the learned potential PET-MAD-S 1.6 quenched from the melt, and that r²SCAN+rVV10 relaxed to zero stress. Its lower part is held, and carries three split water molecules. That potential placed the water, and annealed the slab, and r²SCAN+rVV10 then chose among several forms. The top's F atoms took the places of the hydroxyls from four split water molecules. Learned potentials proposed the layer's packing. For this record DFT relaxed all but the 49 held atoms of the slab's 162 (Hf₂₈C₂₀H₅₁S₅O₅₅F₃), in a periodic cell of 11.05 by 10.82 Å at 92° (1.19 nm²) that is 32.5 Å high. Those atoms and that height are the full layer's.", "dft": "Plane-wave PAW DFT, with a cutoff of 570 eV (around which the plane waves fade out), the Γ point alone, Gaussian smearing of 0.01 eV and a dipole correction. Each gas is one molecule in a box, at the same cutoff. Structures were converged on r²SCAN+rVV10's own forces, to 0.05 eV/Å, or at worst 0.1, unless a doubt says otherwise, by our optimiser, in which a learned potential only chooses the next point. Each energy is then a single point with a search for lower electronic states, magnetic ones included. The values in HSE06-D3(BJ), optB88-vdW, rev-vdW-DF2 and ωB97M-V are such single points on r²SCAN+rVV10's structures, and not those methods' own minima or saddles.", "search": "The structures were proposed by the potential PET-MAD (PET-MAD-S 1.6, learned from r²SCAN without spin), with D3(BJ) added. For binding, the whole precursor was dropped on the layer from up to 32 starts, and the lowest were briefly annealed with the layer. A reaction's own start counts as bound too, unless the potential's way in to it has a hump that would hinder it. A lower start behind such a hump is noted, or listed as a reaction if it binds by over 1.8 eV. Each search's energies count from the lowest, in DFT, of a few forms of the layer alone, among them any lower one that it had itself made. These reactions were searched, unless a note says otherwise: the sort that is fastest on the clean face and up to two others, at the roomiest places that the layer leaves, and the likeliest of a few sorts of attack on the inhibitor. For each, the precursor was lowered into the layer from up to 32 starts, held with its bonds half made, and annealed. The lowest structures were climbed to saddles, or scanned along those bonds. Where the top was low, the precursor was also drawn back out by stages, to look for a higher point on its way in. DFT then converged the best path's top and its products, but didn't follow the path between them. A saddle has a negative curvature in DFT along the reacting bonds, and may have soft unstable motions besides. Where none was reached, the top is a structure that springs held, without the springs' energy, which can lie above or below the true saddle. Where the way in has a top too, the values are for the one whose free energy at 500 K is estimated to be higher, and each rate takes whichever is higher by its own method and temperature. A second learned potential also annealed some of the best structures, and its structure is used where DFT found that clearly lower. A lower pose or path, or another reaction altogether, may exist.", "states": "All of these are r²SCAN+rVV10's, unless a key names another method. An atom's number is its place in the cell, and a bonded neighbour is any atom within about 1.3 times the sum of the covalent radii, which at a saddle can be a mere contact. Energies count from the surface before the step, with any arriving gas far away. A slab's gap and edges are those of the whole thin slab at its k-points, surface states and underside included, so they aren't the material's own. The dipole is the whole cell's, and is positive where its positive end is on top. The room above a site is the mean distance to the inhibitors' nearest heavy atom from points 1.5, 3 and 4.5 Å above it, each counted up to 6 Å. Positions are those of the precursor and the atoms that hold it, with the vacuum along +z.", "rates": "Rates are by transition-state theory, from each named method's energies on r²SCAN+rVV10's structures, with a value for each temperature. The spread is the range of the methods' logarithms. rev-vdW-DF2 and optB88-vdW are close kin, so their agreement shows little. Gases are ideal, with their translation, rigid rotation, symmetry number and spin. Vibrations from the clean face are r²SCAN+rVV10's harmonic ones for the same sort of state without the inhibitor, so they leave out any entropy that crowding takes. Estimated vibrations come from a rule of ours, which turns a gas's rigid motions into soft vibrations and is fitted to calculated ones, so their prefactors are only typical ones. On 919 calculated states, most of them outside that fit, it misses the free energy's thermal part by 12% on average (about 13-fold in a rate at 280 °C), and by far more with bulky ligands, so it's shifted to match a like calculated state where there is one. Every site is taken to cover 0.2 nm², to match the calculated one, to ignore its neighbours and to trap each molecule that strikes it while it's empty. Desorption follows from that by detailed balance. “At once” marks a constant over kT/h, about 10¹³ s⁻¹, where this theory fails and no spread is given. A reaction's rate is how fast an unreacted site is converted for good, if that were its only reaction. A product can fall back until its by-product leaves, or until a further step uses it up, which is assumed to take a second. Only the time that a site spends unreacted is counted, so a rate can exceed that step's. The rate includes the wait for a molecule, so it can't exceed the collisions, and methods that all reach that limit may still differ on the barrier. Tunnelling, other conformers and a weakly bound molecule's free gliding are left out, so the spread isn't the whole error. These are single steps on an ideal face, and not rates of growth."}, "known_errors": ["This method's transition states missed our check against measurements: r²SCAN+rVV10 put 18 of 19, mostly of small molecules on silicon and metals, lower against the gas than experiments do, and was off by 0.38 eV on average (76% of their mean size, or 3.7 decades in a rate at 250 °C), and rev-vdW-DF2 by 0.30 eV (59%). A second check judged r²SCAN+rVV10's mean errors by pass marks that we fixed beforehand. Its measurements are mostly of small molecules, and its desorptions mostly of weakly bound ones, near 200 K. The 55 free-energy barriers to desorption from metals were 22% off, mostly too high, which passes, but is no better than guessing one value for all (rev-vdW-DF2 was 30% off, mostly too low, and misses). Without Au and Ag r²SCAN+rVV10's error is 32%, which would miss. The 31 on bare oxides and graphite were 18% off, which passes (rev-vdW-DF2 was 29% off, and misses). The 20 prefactors of desorption were 1.5 decades off, mostly too high, which only just passes, but is no better than guessing one value for all. The 16 free-energy barriers to a first reaction on metals were 26% off, mostly too low, which misses (rev-vdW-DF2 was 26% off, mostly too low, and misses). The 14 free-energy barriers to a layer's decomposition on metals were 51% off, mostly too high, which misses, and is no better than guessing one value for all (rev-vdW-DF2 was 50% off, and misses). The worst was four times too high, in a perfect layer that left its fragments no free site, and 3 more layers gave no value. The 10 chances that a precursor reacts at a collision were 4.2 decades off, too high in 8, which misses, and is no better than guessing one value for all (rev-vdW-DF2 was 4.0 decades off, too high in 8, and misses). About half of those references are our estimates from the dose that saturates a face, whereas the calculation is for its best site. The 12 chances that H₂ or CH₄ reacts at a collision with a metal were 1.6 decades off, too high in 12, which passes (rev-vdW-DF2 was 1.0 decades off, too high in 10, and passes). The 43 full layers' densities were 27% off, which misses. On metals the outcome was right for 42 of 43 molecules that react on heating, and 18 of 27 that leave whole, which misses. Another 5 of its slowest cases hadn't ended. No rate was checked for a precursor of Mo, Ru or Hf, on a native oxide, or for any precursor on a layer.", "The layer is one packing in a small periodic cell, on an ideal slab, and a missing molecule repeats in every cell. A real layer has a range of gaps, and boundaries and dirt, and can spread aside to make room. A co-reactant can also change it, as by hydrolysing a silane's remaining ligands. So these numbers don't say whether a real film grows. No barrier in a layer has been checked against a measurement.", "Forty cases on layers were searched again, from another seed and with twice the effort. In r²SCAN+rVV10, 76 bound states moved by 0.06 eV on average (5% of the binding), and three were lower by 0.2 to 0.9 eV. 126 reactions' tops moved by 0.15 eV (13% of their mean distance from the gas's level): 12 were lower by 0.2 to 1.3 eV, and 14 higher by 0.2 to 1.0. So the fastest rate at 250 °C moved over a hundredfold on 17 of 75 faces. Both searches share their potentials and their rules for sites, and can miss the same path.", "Outside the rates, energies are electronic ones, extrapolated to no smearing, with no zero-point, thermal or entropy terms and no spin–orbit coupling. They hold for this slab and coverage, and the slab's size wasn't varied for this case.", "These are calculated steps on ideal slabs, and no forecast of whether or where a film grows, even where the methods agree. A rule that we built on such steps called 22 of 50 published cases of selective deposition rightly (44%), where always saying “no selectivity” gets 25.", "The fluorinated HfO₂ slab isn't in its lowest form. The values here count from the slab as it was prepared, unless they say otherwise."], "doubts": ["This is one patch of 1.2 nm² of one glass, whose sites differ from each other and from other patches'."], "on_the_full_layer": {"the_layer_alone": {"room_above_the_roomiest_site_Å": 2.7, "gap_eV": {"r²SCAN+rVV10": 3.22, "HSE06-D3(BJ)": 4.09}, "band_edges_from_the_vacuum_eV": {"r²SCAN+rVV10": {"highest_filled": -5.3, "lowest_empty": -2.08}, "HSE06-D3(BJ)": {"highest_filled": -5.8, "lowest_empty": -1.7}}, "dipole_e_Å": 0.23}, "binding": {"value": {"quantity": "adsorption energy of the whole precursor, which is negative where it binds", "eV": {"r²SCAN+rVV10": -1.36, "HSE06-D3(BJ)": -1.6, "optB88-vdW": -1.35, "rev-vdW-DF2": -1.16, "ωB97M-V": -1.45}, "agreement": "The slab's 5 methods with dispersion agree on the sign, and span 0.44 eV, or 32% of r²SCAN+rVV10's value."}, "held_by": "bonding of its Hf to an inhibitor's S and bonding of its Cl to the face's Hf", "shortest_distances_Å": {"its Cl to the face's Hf": 2.73, "its Hf to an inhibitor's S": 2.67}, "height_of_its_Hf_above_the_undisturbed_layer's_highest_heavy_atom_Å": -2.3, "bader_charge_of_the_bound_molecule_e": -0.16}, "reactions": [{"sort": "scission of its Hf–Cl bond", "equation": "HfCl₄ → HfCl₃* + Cl*"}, {"sort": "a swap of its Cl for the face's F", "equation": "F* + HfCl₄ → Cl* + HfFCl₃"}, {"sort": "an attack at the S that anchors the inhibitor, with a ligand going to the face's Hf", "equation": "[C₄H₉S]* + HfCl₄ → Cl* + [C₄H₉S]HfCl₃"}], "rates": {"celsius": [150, 250, 350], "gas_pressure_Pa": 10, "log10_collisions_with_a_site_per_second": [4.2, 4.1, 4.1], "the_whole_molecule": {"vibrations": "estimated", "entropy_of_adsorption_J_per_mol_K_at_250_C_and_1_bar": -192, "desorption": {"log10_prefactor_per_second_at_250_C": 17.9, "arrhenius_activation_energy_eV_at_250_C": {"r²SCAN+rVV10": 1.29, "rev-vdW-DF2": 1.09, "optB88-vdW": 1.28, "HSE06-D3(BJ)": 1.53, "ωB97M-V": 1.38}, "log10_rate_constant_per_second": {"r²SCAN+rVV10": [2.5, 5.5, 7.5], "rev-vdW-DF2": [4.9, 7.4, 9.1], "optB88-vdW": [2.6, 5.6, 7.5], "HSE06-D3(BJ)": [-0.4, 3.2, 5.5], "ωB97M-V": [1.5, 4.6, 6.8], "spread": [5.3, 4.2, 3.6]}}, "log10_share_of_sites_taken_if_it_did_not_react": {"r²SCAN+rVV10": [0.0, -1.4, -3.4], "rev-vdW-DF2": [-0.8, -3.3, -5.0], "optB88-vdW": [0.0, -1.5, -3.5], "HSE06-D3(BJ)": [0.0, 0.0, -1.5], "ωB97M-V": [0.0, -0.6, -2.7], "spread": [0.8, 3.3, 3.5]}}, "reactions": [{"equation": "HfCl₄ → HfCl₃* + Cl*"}, {"equation": "F* + HfCl₄ → Cl* + HfFCl₃"}, {"equation": "[C₄H₉S]* + HfCl₄ → Cl* + [C₄H₉S]HfCl₃, where the inhibitor's group is in square brackets", "vibrations": "estimated", "over_its_transition_state_from_the_bound_molecule": {"log10_prefactor_per_second_at_250_C": 13.1, "arrhenius_activation_energy_eV_at_250_C": {"r²SCAN+rVV10": 0.55, "rev-vdW-DF2": 0.59, "optB88-vdW": 0.57, "HSE06-D3(BJ)": 0.58, "ωB97M-V": 0.52}, "log10_rate_constant_per_second": {"r²SCAN+rVV10": [6.6, 7.9, 8.7], "rev-vdW-DF2": [6.1, 7.5, 8.4], "optB88-vdW": [6.4, 7.7, 8.5], "HSE06-D3(BJ)": [6.2, 7.5, 8.4], "ωB97M-V": [6.9, 8.1, 8.9], "spread": [0.8, 0.6, 0.5]}}, "log10_reverse_rate_constant_per_second": {"r²SCAN+rVV10": [11.4, 11.7, 11.9], "rev-vdW-DF2": [11.1, 11.4, 11.7], "optB88-vdW": [10.9, 11.3, 11.6], "HSE06-D3(BJ)": [11.9, 12.2, 12.3], "ωB97M-V": [11.5, 11.8, 12.0], "spread": [1.0, 0.9, 0.7]}, "desorption_of_its_by_product": {"log10_prefactor_per_second_at_250_C": 20.4, "arrhenius_activation_energy_eV_at_250_C": {"r²SCAN+rVV10": 1.69, "rev-vdW-DF2": 1.4, "optB88-vdW": 1.93, "HSE06-D3(BJ)": 2.03, "ωB97M-V": 2.0}, "log10_rate_constant_per_second": {"r²SCAN+rVV10": [0.3, 4.1, 6.7], "rev-vdW-DF2": [3.7, 6.9, 9.0], "optB88-vdW": [-2.7, 1.8, 4.7], "HSE06-D3(BJ)": [-3.8, 0.8, 4.0], "ωB97M-V": [-3.5, 1.1, 4.2], "spread": [7.5, 6.1, 5.0]}}, "log10_chance_that_a_colliding_molecule_reacts_before_it_leaves": {"r²SCAN+rVV10": [-6.8, -5.2, -4.0], "rev-vdW-DF2": [-6.2, -4.5, -3.4], "optB88-vdW": [-7.1, -7.4, -5.8], "HSE06-D3(BJ)": [-5.4, -6.9, -5.4], "ωB97M-V": [-6.1, -7.3, -5.8], "spread": [1.7, 2.9, 2.4]}, "log10_rate_per_site_per_second_if_it_were_the_only_reaction": {"r²SCAN+rVV10": [-4.3, -1.1, 0.1], "rev-vdW-DF2": [-2.1, -0.4, 0.7], "optB88-vdW": [-4.5, -3.3, -1.8], "HSE06-D3(BJ)": [-5.7, -3.8, -1.4], "ωB97M-V": [-4.7, -3.3, -1.7], "spread": [3.6, 3.4, 2.5]}}]}}, "on_the_layer_with_one_molecule_missing": {"the_layer_alone": {"room_above_the_roomiest_site_Å": 3.3, "gap_eV": {"r²SCAN+rVV10": 3.75, "HSE06-D3(BJ)": 4.66}, "band_edges_from_the_vacuum_eV": {"r²SCAN+rVV10": {"highest_filled": -5.62, "lowest_empty": -1.87}, "HSE06-D3(BJ)": {"highest_filled": -6.15, "lowest_empty": -1.49}}, "dipole_e_Å": 0.26}, "binding": {"value": {"quantity": "adsorption energy of the whole precursor, which is negative where it binds", "eV": {"r²SCAN+rVV10": -1.22, "HSE06-D3(BJ)": -1.35, "optB88-vdW": -1.26, "rev-vdW-DF2": -0.99, "ωB97M-V": -1.31}, "agreement": "The slab's 5 methods with dispersion agree on the sign, and span 0.36 eV, or 30% of r²SCAN+rVV10's value."}, "held_by": "bonding of its Hf to the face's F", "shortest_distances_Å": {"its Hf to the face's F": 2.17}, "height_of_its_Hf_above_the_undisturbed_layer's_highest_heavy_atom_Å": -1.8, "bader_charge_of_the_bound_molecule_e": -0.03}, "reactions": [{"sort": "scission of its Hf–Cl bond", "equation": "HfCl₄ → HfCl₃* + Cl*", "outcome": "DFT converged a saddle. On the way in between the inhibitors, the potential found no hump that lay above both its own top of the reaction and a level 1.1 eV under the gas.", "doubts": ["Some of these results are doubtful; see the notes after them."], "values": [{"quantity": "energy of the saddle, from the layer and the gas apart", "eV": {"r²SCAN+rVV10": -0.73, "HSE06-D3(BJ)": -0.82, "optB88-vdW": -0.64, "rev-vdW-DF2": -0.42, "ωB97M-V": -0.83}, "agreement": "The slab's 5 methods with dispersion agree on the sign, and span 0.41 eV, or 56% of r²SCAN+rVV10's value."}, {"quantity": "barrier, from the bound precursor to the saddle", "eV": {"r²SCAN+rVV10": 0.5, "HSE06-D3(BJ)": 0.52, "optB88-vdW": 0.62, "rev-vdW-DF2": 0.57, "ωB97M-V": 0.48}, "agreement": "The slab's 5 methods with dispersion span 0.14 eV, or 28% of r²SCAN+rVV10's value."}, {"quantity": "that top less the same reaction's on the clean face, each from its own reactants apart, in its own cell and at its own best site, which needn't be the same one", "eV": {"r²SCAN+rVV10": 0.7, "HSE06-D3(BJ)": 0.67, "optB88-vdW": 0.52, "rev-vdW-DF2": 0.48, "ωB97M-V": 0.68}, "agreement": "The slab's 5 methods with dispersion agree on the sign, and span 0.22 eV, or 31% of r²SCAN+rVV10's value."}, {"quantity": "reaction energy with all the products on the surface, from the layer and the gas apart", "eV": {"r²SCAN+rVV10": -1.07, "HSE06-D3(BJ)": -1.18, "optB88-vdW": -1.09, "rev-vdW-DF2": -0.85, "ωB97M-V": -1.18}, "agreement": "The slab's 5 methods with dispersion agree on the sign, and span 0.33 eV, or 31% of r²SCAN+rVV10's value."}], "states": [{"state": "the reaction's top", "energy_eV": -0.73, "lengths_Å": {"Hf150–F93": 2.1, "Cl152–Hf55": 2.61, "Hf150–Cl152": 3.32, "F93–Hf55": 2.13}, "height_of_its_Hf_above_the_undisturbed_layer's_highest_heavy_atom_Å": -2.7, "bonded_neighbours_Å": {"Hf55": "O79 1.93, F92 1.99, F71 2.04, F93 2.13, H135 2.34, S126 2.60, S112 3.19, Cl152 2.61", "F93": "Hf150 2.10, Hf55 2.13", "Hf150": "F93 2.10, Cl151 2.31, Cl153 2.34, Cl154 2.35, S112 2.54", "Cl152": "Hf55 2.61, Hf70 2.78"}, "bader_charges_e": {"Hf55": 2.65, "F93": -0.78, "Hf150": 2.47, "Cl152": -0.7}, "gap_eV": {"r²SCAN+rVV10": 3.51, "HSE06-D3(BJ)": 4.36}, "dipole_e_Å": -0.06}, {"state": "the products on the surface", "energy_eV": -1.07, "lengths_Å": {"Hf150–F93": 2.06, "Cl152–Hf55": 2.64, "Hf150–Cl152": 5.31, "F93–Hf55": 2.14}, "height_of_its_Hf_above_the_undisturbed_layer's_highest_heavy_atom_Å": -1.9, "bonded_neighbours_Å": {"Hf55": "O79 1.92, F71 2.07, F92 2.10, F93 2.14, S126 2.63, S112 2.78, Cl152 2.64", "F93": "Hf150 2.06, Hf55 2.14", "Hf150": "F93 2.06, Cl153 2.31, Cl154 2.32, Cl151 2.37, S112 2.58", "Cl152": "Hf70 2.59, Hf55 2.64"}, "bader_charges_e": {"Hf55": 2.64, "F93": -0.77, "Hf150": 2.47, "Cl152": -0.69}, "gap_eV": {"r²SCAN+rVV10": 3.35, "HSE06-D3(BJ)": 4.2}, "dipole_e_Å": -0.27}], "notes_on_the_results": {"doubts": ["Its saddle wasn't followed down to the reactants and the products.", "Bonds that the equation doesn't show have changed in the products on the surface (Hf70–S112 parted), and its energy includes that."]}}, {"sort": "a swap of its Cl for the face's F", "equation": "F* + HfCl₄ → Cl* + HfFCl₃"}, {"sort": "an attack at the S that anchors the inhibitor, with a ligand going to the face's Hf", "equation": "[C₄H₉S]* + HfCl₄ → Cl* + [C₄H₉S]HfCl₃", "outcome": "DFT converged a saddle. On the way in between the inhibitors, the potential found no hump that lay above both its own top of the reaction and a level 1.1 eV under the gas.", "doubts": ["Some of these results are doubtful; see the notes after them."], "values": [{"quantity": "energy of the saddle, from the layer and the gas apart", "eV": {"r²SCAN+rVV10": -0.1, "HSE06-D3(BJ)": -0.26, "optB88-vdW": -0.01, "rev-vdW-DF2": 0.22, "ωB97M-V": -0.31}, "agreement": "The slab's 5 methods with dispersion disagree on the sign, and span 0.53 eV, or 530% of r²SCAN+rVV10's value."}, {"quantity": "barrier, from the bound precursor to the saddle", "eV": {"r²SCAN+rVV10": 1.12, "HSE06-D3(BJ)": 1.09, "optB88-vdW": 1.25, "rev-vdW-DF2": 1.22, "ωB97M-V": 1.0}, "agreement": "The slab's 5 methods with dispersion span 0.25 eV, or 22% of r²SCAN+rVV10's value."}, {"quantity": "reaction energy with all the products on the surface, from the layer and the gas apart", "eV": {"r²SCAN+rVV10": -0.22, "HSE06-D3(BJ)": -0.38, "optB88-vdW": -0.23, "rev-vdW-DF2": 0.05, "ωB97M-V": -0.38}, "agreement": "The slab's 5 methods with dispersion disagree on the sign, and span 0.43 eV, or 195% of r²SCAN+rVV10's value."}, {"quantity": "reaction energy with its last product in the gas, from the layer and the gas apart", "eV": {"r²SCAN+rVV10": 0.77, "HSE06-D3(BJ)": 0.85, "optB88-vdW": 0.91, "rev-vdW-DF2": 0.72, "ωB97M-V": 0.86}, "agreement": "The slab's 5 methods with dispersion agree on the sign, and span 0.19 eV, or 25% of r²SCAN+rVV10's value."}], "states": [{"state": "the reaction's top", "energy_eV": -0.1, "lengths_Å": {"Hf150–S112": 2.59, "Cl151–Hf55": 2.47, "Hf150–Cl151": 3.05, "S112–Hf55": 3.02}, "height_of_its_Hf_above_the_undisturbed_layer's_highest_heavy_atom_Å": -4.1, "other_changes_among_the_surface's_own_bonds": "Hf55–F91 formed, and Hf55–F92 and Hf73–F91 parted", "bonded_neighbours_Å": {"Hf55": "F93 1.92, F71 2.12, F91 2.13, O79 2.00, Cl151 2.47, S126 2.60, S112 3.02", "S112": "C111 1.82, Hf150 2.59, Hf70 2.60, Hf55 3.02", "Hf150": "F92 2.21, Cl152 2.35, Cl153 2.38, Cl154 2.43, Cl151 3.05, S112 2.59, S126 2.87", "Cl151": "Hf55 2.47, Hf150 3.05"}, "bader_charges_e": {"Hf55": 2.64, "S112": -0.67, "Hf150": 2.47, "Cl151": -0.69}, "gap_eV": {"r²SCAN+rVV10": 3.52, "HSE06-D3(BJ)": 4.38}, "dipole_e_Å": -0.36}, {"state": "the products on the surface", "energy_eV": -0.22, "lengths_Å": {"Hf150–S112": 2.6, "Cl151–Hf55": 2.42, "Hf150–Cl151": 4.26, "S112–Hf55": 3.18}, "height_of_its_Hf_above_the_undisturbed_layer's_highest_heavy_atom_Å": -4.2, "other_changes_among_the_surface's_own_bonds": "Hf55–F91 formed, and Hf55–F92 parted", "bonded_neighbours_Å": {"Hf55": "F93 1.91, F71 2.16, F91 2.16, O79 2.06, Cl151 2.42, S126 2.56, S112 3.18", "S112": "C111 1.82, Hf70 2.59, Hf150 2.60, Hf55 3.18", "Hf150": "F92 2.13, Cl152 2.35, Cl153 2.37, Cl154 2.41, S112 2.60, S98 2.83", "Cl151": "Hf55 2.42"}, "bader_charges_e": {"Hf55": 2.64, "S112": -0.66, "Hf150": 2.45, "Cl151": -0.68}, "gap_eV": {"r²SCAN+rVV10": 3.44, "HSE06-D3(BJ)": 4.31}, "dipole_e_Å": -0.43}, {"state": "the surface without what leaves", "energy_eV": 0.77, "lengths_Å": {"Cl151–Hf55": 2.58}, "bonded_neighbours_Å": {"Hf55": "F93 1.92, F71 2.07, F92 2.13, O79 1.95, Cl151 2.58, S126 2.62", "Cl151": "Hf55 2.58, Hf70 2.61"}, "bader_charges_e": {"Hf55": 2.66, "Cl151": -0.69}, "gap_eV": {"r²SCAN+rVV10": 3.98, "HSE06-D3(BJ)": 4.89}, "dipole_e_Å": 0.14}], "notes_on_the_results": {"doubts": ["Its saddle wasn't followed down to the reactants and the products.", "Its product is a lower form that another search met, perhaps at another place, and no path to that form was searched.", "The search took the layer to a lower form. Relaxed alone in r²SCAN+rVV10, it lies 0.09 eV lower for the surface without what leaves, and that energy counts from it. No barrier to the layer's change was calculated."]}}], "rates": {"celsius": [150, 250, 350], "gas_pressure_Pa": 10, "log10_collisions_with_a_site_per_second": [4.2, 4.1, 4.1], "the_whole_molecule": {"vibrations": "estimated", "entropy_of_adsorption_J_per_mol_K_at_250_C_and_1_bar": -192, "desorption": {"log10_prefactor_per_second_at_250_C": 17.9, "arrhenius_activation_energy_eV_at_250_C": {"r²SCAN+rVV10": 1.16, "rev-vdW-DF2": 0.93, "optB88-vdW": 1.19, "HSE06-D3(BJ)": 1.28, "ωB97M-V": 1.24}, "log10_rate_constant_per_second": {"r²SCAN+rVV10": [4.1, 6.8, 8.6], "rev-vdW-DF2": [6.9, 9.0, 10.4], "optB88-vdW": [3.7, 6.4, 8.3], "HSE06-D3(BJ)": [2.6, 5.6, 7.5], "ωB97M-V": [3.1, 5.9, 7.9], "spread": [4.3, 3.4, 2.9]}}, "log10_share_of_sites_taken_if_it_did_not_react": {"r²SCAN+rVV10": [-0.3, -2.7, -4.5], "rev-vdW-DF2": [-2.7, -4.9, -6.3], "optB88-vdW": [-0.1, -2.3, -4.2], "HSE06-D3(BJ)": [0.0, -1.5, -3.5], "ωB97M-V": [0.0, -1.8, -3.8], "spread": [2.7, 3.4, 2.8]}}, "reactions": [{"equation": "HfCl₄ → HfCl₃* + Cl*", "note": "By r²SCAN+rVV10 at 150 °C its product mostly falls back, so its rate rests on the assumed further step, and would be higher if that is quicker.", "vibrations": "from the clean face and estimated", "over_its_transition_state_from_the_bound_molecule": {"log10_prefactor_per_second_at_250_C": 13.1, "log10_rate_constant_per_second": {"r²SCAN+rVV10": [6.7, 7.9, 8.7], "rev-vdW-DF2": [5.8, 7.2, 8.2], "optB88-vdW": [5.2, 6.7, 7.8], "HSE06-D3(BJ)": [6.3, 7.6, 8.5], "ωB97M-V": [6.9, 8.1, 8.9], "spread": [1.7, 1.4, 1.1]}}, "log10_rate_per_site_per_second_if_it_were_the_only_reaction": {"r²SCAN+rVV10": [-2.4, -4.3, -5.8], "rev-vdW-DF2": [-4.7, -6.5, -7.6], "optB88-vdW": [-2.4, -4.1, -5.7], "HSE06-D3(BJ)": [-2.3, -3.3, -4.9], "ωB97M-V": [-1.9, -3.3, -5.0], "spread": [2.8, 3.2, 2.7]}}, {"equation": "F* + HfCl₄ → Cl* + HfFCl₃"}, {"equation": "[C₄H₉S]* + HfCl₄ → Cl* + [C₄H₉S]HfCl₃, where the inhibitor's group is in square brackets", "vibrations": "estimated", "over_its_transition_state_from_the_bound_molecule": {"log10_prefactor_per_second_at_250_C": 13.1, "log10_rate_constant_per_second": {"r²SCAN+rVV10": [-0.7, 1.9, 3.7], "rev-vdW-DF2": [-1.9, 1.0, 2.9], "optB88-vdW": [-2.3, 0.7, 2.7], "HSE06-D3(BJ)": [-0.4, 2.2, 4.0], "ωB97M-V": [0.7, 3.1, 4.7], "spread": [3.0, 2.4, 2.0]}}, "log10_rate_per_site_per_second_if_it_were_the_only_reaction": {"r²SCAN+rVV10": [-2.9, -1.1, -0.8], "rev-vdW-DF2": [-4.6, -3.9, -3.4], "optB88-vdW": [-4.9, -2.4, -1.6], "HSE06-D3(BJ)": [-5.0, -1.6, -0.4], "ωB97M-V": [-4.8, -1.8, -0.5], "spread": [2.1, 2.8, 3.0]}}]}}, "run_times": ["annealing of the layer with the learned potential PET-MAD and D3(BJ), 2 runs (149 to 162 atoms): 240 to 678 s each on 16 vCPUs (AMD EPYC, Intel Xeon).", "search for the precursor's poses on the layer with the learned potential PET-MAD and D3(BJ), 2 runs (154 to 167 atoms): 558 to 651 s each on 16 vCPUs (AMD EPYC).", "search for the precursor's reaction in the layer with the learned potential PET-MAD and D3(BJ), 6 runs (154 to 167 atoms): 2,648 to 3,917 s each on 16 vCPUs (AMD EPYC, Intel Xeon).", "r²SCAN+rVV10 relaxation of a molecule in the DFT code, with the learned potential PET-MAD choosing the steps, 4 runs (5 to 18 atoms): 28 to 68 s each on 8 vCPUs (AMD EPYC).", "r²SCAN+rVV10 single point of a molecule in the DFT code, with a search for lower electronic states, 4 runs (5 to 18 atoms): 31 to 64 s each on 8 vCPUs (AMD EPYC).", "r²SCAN+rVV10 relaxation, with the learned potential PET-MAD choosing the steps, 38 runs (136 to 167 atoms): 22 to 440 s each on 16 vCPUs (AMD EPYC, Intel Xeon).", "anneals by molecular dynamics, and relaxations with a learned potential, and not DFT, 10 runs (154 to 167 atoms): 44 to 102 s each on one shared H100.", "r²SCAN+rVV10 single point, with a search for lower electronic states, 26 runs (136 to 167 atoms): 108 to 480 s each on 16 vCPUs (AMD EPYC, Intel Xeon).", "r²SCAN+rVV10 search for a saddle in the DFT code, with the learned potential PET-MAD choosing the steps, 11 runs (154 to 167 atoms): 102 to 345 s each on 16 vCPUs (AMD EPYC, Intel Xeon).", "r²SCAN+rVV10 held relaxation, with the learned potential PET-MAD choosing the steps (167 atoms): 71 s on 16 vCPUs (AMD EPYC).", "r²SCAN+rVV10 relaxation of a molecule in the DFT code, with the learned potential PET-MAD choosing the steps (18 atoms): 57 s on 16 vCPUs (AMD EPYC).", "r²SCAN+rVV10 single point of a molecule in the DFT code, with a search for lower electronic states (18 atoms): 80 s on 16 vCPUs (Intel Xeon).", "rev-vdW-DF2 single point, with a search for lower electronic states, 6 runs (136 to 162 atoms): 64 to 166 s each on 16 vCPUs (AMD EPYC, Intel Xeon).", "optB88-vdW single point, with a search for lower electronic states, 6 runs (136 to 162 atoms): 51 to 247 s each on 16 vCPUs (AMD EPYC, Intel Xeon).", "HSE06-D3(BJ) single point, with a search for lower electronic states, 6 runs (136 to 162 atoms): 541 to 1,032 s each on 16 vCPUs (AMD EPYC, Intel Xeon).", "ωB97M-V single point, with a search for lower electronic states, 6 runs (136 to 162 atoms): 1,704 to 4,277 s each on 16 vCPUs (AMD EPYC, Intel Xeon).", "rev-vdW-DF2 single point of a molecule in the DFT code, with a search for lower electronic states, 4 runs (5 to 18 atoms): 24 to 55 s each on 8 vCPUs (AMD EPYC, Intel Xeon).", "optB88-vdW single point of a molecule in the DFT code, with a search for lower electronic states, 4 runs (5 to 18 atoms): 22 to 76 s each on 8 vCPUs (AMD EPYC, Intel Xeon).", "HSE06-D3(BJ) single point of a molecule in the DFT code, with a search for lower electronic states, 3 runs (5 atoms): 31 to 54 s each on 8 vCPUs (AMD EPYC, Intel Xeon).", "ωB97M-V single point of a molecule in the DFT code, with a search for lower electronic states, 3 runs (5 atoms): 61 to 119 s each on 8 vCPUs (AMD EPYC, Intel Xeon).", "rev-vdW-DF2 single point of a molecule in the DFT code, with a search for lower electronic states (18 atoms): 45 s on 16 vCPUs (Intel Xeon).", "optB88-vdW single point of a molecule in the DFT code, with a search for lower electronic states (18 atoms): 30 s on 16 vCPUs (AMD EPYC).", "HSE06-D3(BJ) single point of a molecule in the DFT code, with a search for lower electronic states, 2 runs (18 atoms): 51 to 83 s each on 16 vCPUs (AMD EPYC, Intel Xeon).", "ωB97M-V single point of a molecule in the DFT code, with a search for lower electronic states, 2 runs (18 atoms): 184 to 285 s each on 16 vCPUs (AMD EPYC, Intel Xeon).", "rev-vdW-DF2 single points on 10 structures in the DFT code, with a search for lower electronic states (167 atoms): 1,336 s on 16 vCPUs (Intel Xeon).", "optB88-vdW single points on 10 structures in the DFT code, with a search for lower electronic states (167 atoms): 1,351 s on 16 vCPUs (Intel Xeon).", "HSE06-D3(BJ) single points on 10 structures in the DFT code, with a search for lower electronic states (167 atoms): 5,466 s on 16 vCPUs (AMD EPYC).", "ωB97M-V single points on 10 structures in the DFT code, with a search for lower electronic states (167 atoms): 29,205 s on 16 vCPUs (Intel Xeon).", "r²SCAN+rVV10 force constants by finite differences in the DFT code, 4 runs (149 to 167 atoms): 211 to 1,178 s each on 16 vCPUs (AMD EPYC, Intel Xeon).", "r²SCAN+rVV10 force constants by finite differences in the DFT code (5 atoms): 237 s on 8 vCPUs (Intel Xeon).", "rev-vdW-DF2 single points on 9 structures in the DFT code, with a search for lower electronic states (154 atoms): 727 s on 16 vCPUs (AMD EPYC).", "optB88-vdW single points on 9 structures in the DFT code, with a search for lower electronic states (154 atoms): 951 s on 16 vCPUs (Intel Xeon).", "HSE06-D3(BJ) single points on 9 structures in the DFT code, with a search for lower electronic states (154 atoms): 7,955 s on 16 vCPUs (Intel Xeon).", "ωB97M-V single points on 9 structures in the DFT code, with a search for lower electronic states (154 atoms): 20,441 s on 16 vCPUs (AMD EPYC)."]}